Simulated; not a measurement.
{"formula": "GaAs", "space_group": "F-43m", "property": "the band gap in LAK, TASK, mTASK or HLE17, semilocal stand-ins for a hybrid", "method": {"name": "a meta-GGA made for gaps, starting from the crystal as relaxed in r²SCAN", "program": "VASP 6.6.1", "settings": {"functional": "HLE17"}, "run_in": "HLE17", "in_general": "Each meta-GGA is self-consistent on the ground state's structure and magnetic order, without spin–orbit coupling. In our tests against measured gaps, mean errors for s–p semiconductors and wide-gap insulators were: TASK +0.1 and −0.5 eV, mTASK +0.4 and +0.5, LAK −0.2 and −2.4, HLE17 −0.3 and −1.7, and r²SCAN −0.6 and −2.5. All were low for oxides with empty d shells, and TASK averaged −0.7 in oxides and fluorides. VASP gives the levels, and our own scripts find the band edges. Any check in GPAW calls Libxc through a wrapper of our own for LAK and HLE17, and makes some of its PAW files afresh.", "caveats": ["HLE17's authors scaled its exchange and correlation empirically, partly to match semiconductors' measured band gaps, and this crystal may have been among those used."]}, "structure": {"cell": {"a": 5.666}, "sites": [["Ga", "4a", 0, 0, 0], ["As", "4c", 0.25, 0.25, 0.25]], "relaxed_in": "r²SCAN", "starting_structure": "a measured one from the Crystallography Open Database"}, "values": {"band_gap_in_HLE17_in_eV": 0.56, "excess_of_the_least_direct_gap_over_the_band_gap_in_HLE17_in_eV": 0}, "notes_on_the_results": {"notes": ["Band gap in HLE17, by VASP, on the structure that r²SCAN gave: 0.56 eV, direct, at Γ.", "Band gap in r²SCAN itself, by our DFT code in the ground state: 0.96 eV, direct, at Γ."]}, "run_times": {"this_calculation": ["VASP, HLE17 ground state and band-edge search (2 atoms, 7×7×7 k-mesh): 32 s on 16 vCPUs (AMD EPYC)."]}}